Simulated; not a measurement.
{"formula": "La2Ag", "space_group": "P4/mmm", "property": "plasma frequency and Fermi velocity", "method": {"name": "r²SCAN", "program": "The DFT code and BoltzTraP2 26.3.1", "known_error": "In our tests on 28 metals, its plasma frequencies missed the measured ones by 13% in the median and were mostly too high, most of all in the magnets Fe and FeSn, at 1.7 and 2.6 times the measured."}, "notes": ["BoltzTraP2 interpolated the bands from 972 irreducible k-points. The sums over the Fermi surface are at 300 K, without spin–orbit coupling. The plasma frequency is Drude's, unscreened. All electrons are taken to have one mean free path λ, which isn't calculated. Correlations that make electrons heavier are left out.", "These are the figures of the magnetic order that is given, and can change much with that order."], "caution": "The crystal's structure or ground state is in some doubt; see the notes after the results.", "structure": {"cell": {"a": 3.811, "c": 12.77}, "sites": [["La", "1a", 0, 0, 0], ["La", "1d", 0.5, 0.5, 0.5], ["La", "2g", 0, 0, 0.297], ["Ag", "2h", 0.5, 0.5, 0.1502]], "relaxed_in": "r²SCAN", "starting_structure": "a calculated one from the Alexandria database"}, "values": {"plasma_frequency_eV": 3.34, "rms_fermi_velocity_1e5_m_per_s": 3.3, "resistivity_times_mean_free_path_1e-16_ohm_m2": 15.9, "lowest_plasma_frequency_eV": 2.51, "highest_plasma_frequency_eV": 3.68, "resistivity_times_mean_free_path_along_best_axis_1e-16_ohm_m2": 12.6, "resistivity_times_mean_free_path_along_worst_axis_1e-16_ohm_m2": 33.1}, "ground_state": {"method": "r²SCAN", "program": "dft", "energy_above_hull_meV_per_atom": 16, "magnetic_order": "antiferromagnetic", "kind_of_order_is_decided_in_this_method": false}, "notes_on_the_results": {"notes": ["The plasma frequency is 3.68 eV in the ab plane and 2.51 along c, with a root mean square of 3.34. On their own k-mesh, these sums have 1.21 states per eV and atom at the Fermi level.", "The resistivity times λ is 12.6 × 10⁻¹⁶ Ω m² in the ab plane and 33.1 along c, with a harmonic mean of 15.9.", "The remaining notes are on the crystal's structure and ground state.", "The crystal lies 16 meV per atom above another structure of this formula, one built by analogy with a form of La₂Au, in space group Pnma.", "The magnetic order is undecided, since the lowest states are too close to rank with confidence. DFT often gives a metal weak moments that the real one lacks, so this one's may not be real."]}, "run_times": {"this_property": ["r²SCAN single point with band energies, 10 runs (12 atoms, 242 k-points, spin-polarised): from 30 s (bands at 36 k-points) to 2.4 min (bands at 420 k-points) on 16 vCPUs (AMD EPYC), summing to 15 min.", "BoltzTraP2, band interpolation and Boltzmann transport, 5 runs (12 atoms): from 5 s (24 bands, 36 irreducible k-points) to 15 s (24 bands, 972 irreducible k-points) on 4 vCPUs (AMD EPYC), summing to 45 s.", "Together these used 4.1 vCPU-hours."]}}